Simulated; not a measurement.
{"formula": "Na2Se", "space_group": "Fm-3m", "property": "point defect", "of": {"defect": "Li on Na's site"}, "method": {"name": "r²SCAN+rVV10 supercell at one k-point, searched from several starting structures in PBEsol, corrected for its size, and set against HSE06's band edges", "program": "VASP 6.6.1, with our DFT code for the band edges and the permittivity, and pydefect 0.10.1 for the correction"}, "notes": ["Charges from +2 to −2 were calculated, in a supercell of 48 atoms whose images lie 11.7 Å apart. There, at one mean-value k-point, away from Γ, VASP relaxed 17 defect structures with PBEsol, and then, with r²SCAN+rVV10, the best at each charge that the defect held. A relaxation stops, often at its first step in the second functional, once it is predicted to gain under 4 meV more in the first or 8 meV in the second, and that gain is counted. One that runs out of steps may have up to 50 meV left. The size correction (after Kumagai and Oba) uses a static permittivity of 6.3.", "An electron that might trap itself beside it wasn't sought. Only the nearest neighbours are listed, so longer bonds may be left out. HSE06 often makes so wide a gap too narrow, by a few tenths of an eV or, in the widest, by over 2 eV, so levels may lie further from one edge or both than is given, and one just inside the true gap may be missed. The edges' error also passes into the formation energies of charged states, and of those with a shallow or localised carrier.", "The remaining notes are on the crystal's structure and ground state.", "The gap in r²SCAN+rVV10 is typically 20 to 30% too narrow, by our tests."], "caution": "Some of these results are doubtful; see the notes after them.", "structure": {"cell": {"a": 6.751}, "sites": [["Na", "8c", 0.25, 0.25, 0.25], ["Se", "4a", 0, 0, 0]], "relaxed_in": "r²SCAN+rVV10", "starting_structure": "a measured one from the Crystallography Open Database"}, "values": {"host_band_gap_eV": 3.04, "stable_charges": [0], "transition_levels": [], "formation_energy_with_fermi_level_at_valence_band_top_eV": {"0": 0.31}, "formation_energy_with_fermi_level_in_mid_gap_eV": 0.31, "growth_for_these_energies": {"favours_the_defect": "most", "chemical_potentials_from_elements_at_0_K_eV": {"Li": -0.31, "Na": 0.0}, "in_equilibrium_with": ["solid NaLiSe from the Materials Project"]}}, "ground_state": {"method": "r²SCAN+rVV10", "program": "our DFT code", "energy_above_hull_meV_per_atom": 0, "magnetic_order": "none"}, "notes_on_the_results": {"notes": ["Aligned by the mean electrostatic potential, HSE06's valence-band top lies 0.33 eV below r²SCAN+rVV10's, and its conduction-band bottom 0.06 eV above r²SCAN+rVV10's, whose gap is 2.65 eV with the supercell's settings. Unless it is said below, a deep level stays put while those edges move, so its depth changes by that edge's shift.", "At a charge of 0, it has 4 Se at 2.80 to 2.83 Å and 6 Na at 3.36 Å, where Na had 4 Se at 2.92 Å and 6 Na at 3.38 Å. At a charge of +1 the defect has the localised hole. 74% of its orbital is on one Se, with 6% on another Se, 4.6 Å away. The first Se's bond to Li, of 2.80 Å, lengthens by 0.63 Å, and its 7 bonds to Na, of 2.88 to 2.99 Å, lengthen by between 0.06 and 0.11 Å.", "The following capture's numbers are only for information, and aren't settled, since the energy of one of its two charges isn't. At a charge of +1 the defect can capture an electron from the conduction-band bottom, which frees 2.69 eV. The atoms then move, by 2.6 amu^½ Å in mass-weighted distance, and give 0.56 eV to phonons, so the emission peaks at 2.14 eV. Of that relaxation, 0.23 eV is the correction for the cell's size, mostly for the ions' polarisation beyond it. The motion and its forces are only those within the cell. By the forces that set off that motion, the phonons' mean energy is 25 meV, and so the Huang–Rhys factor is 23. That makes the band 0.28 eV wide at half its height in the cold, and 0.41 eV at 300 K. The two states' parabolas cross 2.0 eV up, which is the classical barrier to capture without light. Any error in HSE06's gap passes into these energies.", "A hole traps itself beside it by 0.35 eV, and in the perfect crystal by 0.22 eV, so the defect hardly binds it, and the energy and levels at a charge of +1 aren't counted.", "These numbers aren't settled, and are only for information. With the Fermi level at the valence-band top, the formation energy came out at 0.94 eV at a charge of +2 and −0.04 eV at +1. A localised carrier's energy is from an orbital of the distorted cell without it, and moves with its band edge from r²SCAN to HSE06. Counted from the valence-band top, the runs put the level (+1/0) at 0.35 eV.", "The remaining notes are on the crystal's structure and ground state.", "Learned potentials relaxed some other structures of this formula and put them higher, and DFT didn't calculate them, so one may still be lower."], "on_the_method": {"known_error": "This sort of defect wasn't checked systematically, but donors' levels deeper than 0.1 eV were 0.4 eV from measured ones on average, and anion vacancies' 0.6 eV; formation energies were 0.5 eV off for Schottky and Frenkel pairs, nearly all in halides, and a like calculation of neutral oxygen vacancies was 0.8 eV off."}}, "run_times": {"this_property": ["Our DFT code, r²SCAN single point, 2 runs (3 atoms): 4 s (5×5×5 k-mesh) and 5 s (8×8×8 k-mesh) on 4 vCPUs (AMD EPYC).", "Our DFT code, r²SCAN single point with band energies, 2 runs (3 atoms, 5×5×5 k-mesh): 5 s (bands at 9 k-points) and 6 s (bands at 47 k-points) on 4 vCPUs (AMD EPYC).", "Our DFT code, HSE06 single point with band energies (3 atoms, 5×5×5 k-mesh, bands at 1 k-point): 8 s on 16 vCPUs (AMD EPYC).", "Our DFT code, r²SCAN single point with band energies (3 atoms, 6×6×6 k-mesh, bands at 4 k-points): 6 s on 4 vCPUs (AMD EPYC).", "Our DFT code, r²SCAN DFPT Γ-point phonons, permittivity and Born charges with their ground state (3 atoms, 6×6×6 k-mesh, further k-points of its own for the field's response): 21 s on 4 vCPUs (AMD EPYC).", "pydefect, finite-size charge corrections, 16 runs: 2 to 3 s each on 4 vCPUs (AMD EPYC), summing to 34 s.", "Its runs, timed or not, include those on the perfect crystal, and any on an element, but not those behind its hull of competing phases."]}}